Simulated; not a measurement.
{"formula": "VO2", "space_group": "Pnma", "property": "relaxed structure and formation energy", "method": {"name": "r²SCAN+U (U = 1 eV on V)", "program": "dft", "known_error": "On oxides and halides with a U in our tests, it missed measured formation enthalpies by 0.03 eV per atom and volumes by 1% on average. Its competing phases and elements may have used any of our builds. Put on one zero, their energies agreed within 0.13 meV per atom in nine of ten, but about one magnetic run in fifty ended in another state."}, "notes": ["A learned potential took the relaxation's first steps, and DFT finished it. No distortion of lower symmetry was looked for, except any that an order of spins or orbitals brings, so the crystal may be unstable against one.", "The hull is built from a list of measured and predicted phases of these elements, in the same method. Most of those were relaxed by a learned potential and then loosely by DFT, which in a few left the potential's cell as it was.", "The energies of the metals with a U, and of O₂, F₂ and Cl₂, each have a shift that is fitted to measured formation enthalpies.", "A label such as V1 counts that element's sites, in the structure's order.", "A crystal with this formula and space group has been made, but this one began from another, predicted structure, and needn't have the same arrangement of atoms.", "The formation energy is relative to V's fitted energy and O₂'s fitted energy.", "In our tests on six oxides and oxyhalides of Ti or V with one d electron, the gap in r²SCAN with a U was 0.1 to 0.7 eV too narrow in three, but about 0.8 too wide in the three whose measured gaps are only 0.1 to 0.2 eV.", "r²SCAN+U can choose the wrong magnetic order, or give one to a crystal that really has none.", "A U can give moments to a compound with one d electron that really has none, as it does the metal SrVO₃, and VO₂, whose ions really pair."], "caution": "Some of these results are doubtful; see the notes after them.", "structure": {"cell": {"a": 8.593, "b": 3.021, "c": 10.179}, "sites": [["V", "4c", 0.0596, 0.25, 0.1133], ["V", "4c", 0.0811, 0.25, 0.6028], ["O", "4c", 0.0736, 0.25, 0.4289], ["O", "4c", 0.284, 0.25, 0.139], ["O", "4c", 0.3892, 0.25, 0.4849], ["O", "4c", 0.487, 0.25, 0.7234]], "relaxed_in": "r²SCAN+U (U = 1 eV on V)", "before_relaxation": {"source": "a calculated one from the Alexandria database", "space_group": "Pnma", "cell": {"a": 8.749, "b": 3.066, "c": 10.368}, "sites": [["V", "4c", 0.0682, 0.25, 0.1094], ["V", "4c", 0.0725, 0.25, 0.6071], ["O", "4c", 0.0744, 0.25, 0.4289], ["O", "4c", 0.288, 0.25, 0.1389], ["O", "4c", 0.3888, 0.25, 0.4848], ["O", "4c", 0.4837, 0.25, 0.721]]}}, "values": {"formation_energy_eV_per_atom": -2.39, "energy_above_hull_meV_per_atom": 75, "band_gap_eV": 0.85, "gap_is_direct": false, "least_direct_gap_eV": 1.06, "density_g_per_cm3": 4.17, "volume_Å3_per_atom": 11.01, "magnetic_order": "ferromagnetic", "kind_of_order_is_decided_in_this_method": true, "net_moment_μB_per_formula_unit": 1.0, "dimensions_of_bonding": 3, "is_polar": false, "nearest_neighbours_Å": {"V–O": 1.77}, "neighbours": {"V1": "6 O at 1.77 to 2.05 Å [VO₆ octahedron, uneven bonds, angles 80 to 104°]", "V2": "6 O at 1.77 to 2.04 Å [VO₆ octahedron, uneven bonds, angles 80 to 102°]", "O1": "3 V (1 at 1.77 and 2 at 2.04 Å)", "O2": "3 V (2 at 1.94 and 1 at 1.95 Å)", "O3": "3 V (1 at 1.77 and 2 at 2.05 Å)", "O4": "3 V (2 at 1.92 and 1 at 1.95 Å)"}, "shortest_distances_of_other_pairs_Å": {"V–V": 2.93}, "lowest_mixture_of_other_formulas": [{"formula": "V8O15", "space_group": "P-1", "share_of_atoms": 0.548, "formation_energy_eV_per_atom": -2.483, "structure_is_from": "the Materials Project"}, {"formula": "V6O13", "space_group": "C2/m", "share_of_atoms": 0.452, "formation_energy_eV_per_atom": -2.405, "structure_is_from": "the Materials Project"}], "energy_above_that_mixture_meV_per_atom": 58}, "measured": ["Measured on VO2 (phase not stated): band gap 0.67 eV (semiconducting state, below transition).", "Measured on VO2 (monoclinic): band gap 0.7 eV (semiconducting phase below 68 C).", "Measured on V2O4 (P21/c): density 4.65 g/cm³.", "Measured on VO2 (P21/c): density 4.65 g/cm³ (specific gravity).", "Measured on V2O4 (P21/c): formation enthalpy -2.47 eV/atom (298 K).", "Measured on VO2 (α): formation enthalpy -715.5 kJ/mol (298 K).", "Measured on VO2 (II): formation enthalpy -721 kJ/mol (298 K).", "Measured on VO2 (P21/c): volume 9.84 Å³/atom (diffraction).", "Measured on VO2 (P21/c): volume 9.79 Å³/atom (diffraction)."], "notes_on_the_results": {"notes": ["Through its 6 O, each V shares edges with 4 V, and corners with 4 V (V–O–V 125 to 128°).", "The crystal lies 75 meV per atom above another structure of this formula, one from our own calculations in space group P2_1/c. That structure has a formation energy of −2.465 eV per atom and 9.8 Å³ per atom, and is listed with 12 atoms in its primitive cell. On its own mesh of k-points, that structure's gap is 0.6 eV in r²SCAN+U (a full calculation may find another magnetic order, and a gap that differs by about 1 eV).", "Another structure of this formula, a measured one (COD 3000344) in space group P2_1/c, lies 66 meV per atom below the crystal.", "Occupations of the d shells' natural orbitals, out of 1 for each spin, with U = 1 eV on V: V1, majority 0.97, 0.38, 0.28, 0.26, 0.22 and minority 0.31, 0.27, 0.19, 0.17, 0.09; V2, majority 0.97, 0.38, 0.28, 0.27, 0.22 and minority 0.31, 0.27, 0.19, 0.16, 0.09.", "The electrons with a U may settle in several states, and this is the lowest that a search found in this cell.", "The band gap is indirect, from a point near k = (0, 0.23, 0.43) to a point near k = (0.33, 0, 0). Both edges of the gap belong to the majority spin. The least direct gap within one spin lies at a point near k = (0, 0.24, 0.28). Here k is in the reciprocal axes of the conventional cell."]}, "run_times": {"relaxation_and_ground_state": ["The learned potential PET-OMat, first guess at the structure, which DFT may not use (24 atoms): 11 s on 4 vCPUs (AMD EPYC).", "r²SCAN+U single point, 13 runs (24 atoms): from 15 s (20 k-points, spin-polarised, light settings) to 53 s (60 k-points, spin-polarised, light settings) on 4 vCPUs (Intel Xeon), summing to 6.6 min.", "r²SCAN+U single point, 16 runs (spin-polarised): from 11 s (48 atoms, 24 k-points, light settings) to 89 s (48 atoms, 84 k-points) on 16 vCPUs, summing to 6.3 min.", "r²SCAN+U search for the lowest filling of the orbitals, 2 runs (24 atoms, 12 k-points, spin-polarised, light settings): 31 s to 2.2 min each on 4 vCPUs (Intel Xeon).", "r²SCAN+U relaxation (24 atoms, 84 k-points, spin-polarised, 8 steps): 45 s on 16 vCPUs (Intel Xeon).", "r²SCAN+U single point with band energies, 3 runs (24 atoms, 168 k-points, spin-polarised): from 28 s (bands at 20 k-points) to 52 s (bands at 122 k-points) on 16 vCPUs (Intel Xeon), summing to 1.9 min.", "Together these used 3.0 vCPU-hours."]}}